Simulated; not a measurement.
{"formula": "La6Mg5Zn", "space_group": "Cmmm", "property": "relaxed structure and formation energy", "method": {"name": "r²SCAN", "program": "dft", "known_error": "On alloys and other crystals with few anions or none in our tests, it missed measured formation enthalpies by 0.05 eV per atom and volumes by 1.5% on average. Its competing phases and elements may have used any of our builds. Put on one zero, their energies agreed within 0.13 meV per atom in nine of ten, but about one magnetic run in fifty ended in another state."}, "notes": ["A learned potential took the relaxation's first steps, and DFT finished it. No distortion of lower symmetry was looked for, except any that an order of spins or orbitals brings, so the crystal may be unstable against one.", "The hull is built from a list of measured and predicted phases of these elements, in the same method. Most of those were relaxed by a learned potential and then loosely by DFT, which in a few left the potential's cell as it was.", "The states at the Fermi level are averaged over about 0.1 eV.", "A label such as La1 counts that element's sites, in the structure's order.", "The formation energy is relative to double hcp La, hcp Mg and hcp Zn.", "Our list of phases has no other structure of this formula, so none was compared."], "structure": {"cell": {"a": 5.554, "b": 16.699, "c": 7.908}, "sites": [["La", "4k", 0, 0, 0.2647], ["La", "8n", 0, 0.339, 0.2578], ["Mg", "2b", 0.5, 0, 0], ["Mg", "4i", 0, 0.1692, 0], ["Mg", "4j", 0, 0.1734, 0.5], ["Zn", "2c", 0.5, 0, 0.5]], "relaxed_in": "r²SCAN", "before_relaxation": {"source": "a calculated one from the Alexandria database", "space_group": "Cmmm", "cell": {"a": 5.543, "b": 16.655, "c": 7.876}, "sites": [["La", "4k", 0, 0, 0.2612], ["La", "8n", 0, 0.3382, 0.2559], ["Mg", "2b", 0.5, 0, 0], ["Mg", "4i", 0, 0.1687, 0], ["Mg", "4j", 0, 0.1725, 0.5], ["Zn", "2c", 0.5, 0, 0.5]]}}, "values": {"formation_energy_eV_per_atom": -0.15, "energy_above_hull_meV_per_atom": 11, "cohesive_energy_eV_per_atom": 2.95, "band_gap_eV": 0.0, "states_at_fermi_level_per_eV_per_atom": 1.03, "unenhanced_sommerfeld_coefficient_mJ_per_K2_per_mol_of_atoms": 2.43, "density_g_per_cm3": 4.62, "volume_Å3_per_atom": 30.56, "magnetic_order": "none", "dimensions_of_bonding": 3, "is_polar": false, "nearest_neighbours_Å": {"La–Zn": 3.3, "La–Mg": 3.36}, "neighbours": {"La1": "2 Zn at 3.34 Å, 6 Mg (2 at 3.44, 2 at 3.48 and 2 at 3.52 Å) and 5 La (1 at 3.72 and 4 at 3.87 Å)", "La2": "1 Zn at 3.30 Å, 7 Mg at 3.36 to 3.49 Å and 3 La (1 at 3.83 and 2 at 3.87 Å)", "Mg1": "8 La (4 at 3.37 and 4 at 3.48 Å)", "Mg2": "8 La (4 at 3.45, 2 at 3.49 and 2 at 3.52 Å)", "Mg3": "8 La (2 at 3.36, 4 at 3.38 and 2 at 3.44 Å)", "Zn": "8 La (4 at 3.30 and 4 at 3.34 Å) [cube]"}, "shortest_distances_of_other_pairs_Å": {"Mg–Mg": 3.78, "Mg–Zn": 3.95}, "lowest_mixture_of_other_formulas": [{"formula": "LaMg", "space_group": "Pm-3m", "share_of_atoms": 0.5, "formation_energy_eV_per_atom": -0.125, "structure_is_from": "the Materials Project"}, {"formula": "LaMg2", "space_group": "Fd-3m", "share_of_atoms": 0.25, "formation_energy_eV_per_atom": -0.15, "structure_is_from": "the Materials Project"}, {"formula": "La2Zn", "space_group": "I4/mmm", "share_of_atoms": 0.25, "formation_energy_eV_per_atom": -0.242, "structure_is_by_analogy": true}], "energy_above_that_mixture_meV_per_atom": 11}, "notes_on_the_results": {"notes": ["The relaxed crystal is itself among the listed phases, one from Alexandria.", "No lower state came from starting with parallel or opposed spins."]}, "run_times": {"relaxation_and_ground_state": ["The learned potential PET-MAD, first guess at the structure, which DFT may not use (12 atoms): 9 s on 4 vCPUs (Intel Xeon).", "r²SCAN single point, 3 runs (12 atoms): from 17 s (120 k-points, light settings) to 36 s (24 k-points, spin-polarised) on 4 vCPUs (AMD EPYC), summing to 74 s.", "r²SCAN single point, 9 runs: from 11 s (12 atoms, 120 k-points, spin-polarised, light settings) to 21 s (24 atoms, 60 k-points, spin-polarised, light settings) on 16 vCPUs (AMD EPYC), summing to 2.3 min.", "r²SCAN relaxation (12 atoms, 120 k-points, 5 steps): 15 s on 16 vCPUs (AMD EPYC).", "r²SCAN single point with band energies (12 atoms, 144 k-points, bands at 124 k-points): 20 s on 16 vCPUs (AMD EPYC).", "Together these used 51 vCPU-minutes."]}}